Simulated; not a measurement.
{"formula": "Li2NiO2", "space_group": "Immm", "property": "Bader charges", "method": {"name": "r²SCAN+U (U = 2.4 eV on Ni), with Bader's analysis of the density", "program": "our DFT code", "known_error": "In our tests on over 100 crystals, our DFT code's and VASP's mean charges of an element differed by 0.01 e in the median, and by about 0.3 e at most, in perchlorates, where our DFT code's match a calculation with all the electrons."}, "notes": ["A Bader charge is not an oxidation state: in a salt it's usually smaller, and in an alloy it also counts how the atoms share the space.", "Our own script averages the atoms' charges, and gives any maximum of the density on a bond between two like atoms of a non-metal or metalloid to those atoms.", "The remaining notes are on the crystal's structure and ground state.", "A real form can lie above another if it is made at high pressure or temperature. DFT can also misrank two forms, as r²SCAN puts rutile above anatase, and hcp Co above bcc.", "In a compound of low-spin Fe, Co or Ni without moments, the gap in r²SCAN+U can be too wide as well as too narrow."], "values": {"mean_charges_e": {"Li": 0.89, "Ni": 0.93, "O": -1.35}, "mean_basin_volumes_Å3": {"Li": 2.9, "Ni": 13.3, "O": 13.5}}, "structure": {"cell": {"a": 2.769, "b": 3.738, "c": 8.918}, "sites": [["Li", "4i", 0, 0, 0.2995], ["Ni", "2a", 0, 0, 0], ["O", "4j", 0.5, 0, 0.1423]], "relaxed_in": "r²SCAN+U (U = 2.4 eV on Ni)", "starting_structure": "a measured one from the Crystallography Open Database"}, "ground_state": {"method": "r²SCAN+U", "program": "our DFT code", "energy_above_hull_meV_per_atom": 56, "magnetic_order": "none"}, "notes_on_the_results": {"notes": ["The remaining notes are on the crystal's structure and ground state.", "The crystal lies 56 meV per atom above another structure of this formula, one from the Materials Project in space group P-3m1."]}, "run_times": {"this_property": ["Our DFT code, r²SCAN+U single point with Bader charges (5 atoms, 972 k-points): 9 s on 4 vCPUs (AMD EPYC)."]}}